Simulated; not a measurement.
{"formula": "WO3", "space_group": "P6_3cm", "property": "Raman spectrum", "method": {"name": "harmonic modes at Γ, from force constants, Born charges and Raman tensors by perturbation theory in r²SCAN, with Placzek's formula for a powder's areas at 532 nm and 300 K, off resonance", "program": "The DFT code, with our own scripts for the modes, their symmetries and their areas", "known_error": "In our tests on 40 insulators, half of 110 measured Raman lines were met within 1.4%, and nine in ten within 7%; none of those crystals had an imaginary mode at Γ."}, "notes": ["Strongest means of largest area. Widths aren't calculated, and a narrow line may stand taller.", "Only a few kinds of bond are examined in naming a mode's motion, so it may also stretch others.", "Polar modes are given at their transverse frequencies, with only the Raman area that is scattered within about 15 cm⁻¹ of those. Their longitudinal and oblique waves scatter at other frequencies, and are left out of the lines, the total and the shares.", "The values leave out spin–orbit coupling.", "The remaining notes are on the crystal's structure and ground state.", "The gap in r²SCAN is typically 20 to 30% too narrow, by our tests.", "With spin–orbit coupling a gap in r²SCAN is usually too narrow, so it needn't be nearer the real one than the gap without."], "caution": "Some of these results are doubtful; see the notes after them.", "structure": {"cell": {"a": 7.385, "c": 7.674}, "sites": [["W", "6c", 0.471, 0, 0], ["O", "6c", 0.4969, 0, 0.2303], ["O", "12d", 0.2086, 0.4253, 0.4775]], "relaxed_in": "r²SCAN", "starting_structure": "a calculated one from the Materials Project"}, "values": {"lines_allowed_by_symmetry": 29, "strongest_line_cm-1": null, "strongest_line_percent_of_area": null, "strongest_line_efficiency_1e-9_per_cm_per_sr": null, "total_efficiency_1e-9_per_cm_per_sr": null, "lines": [{"frequency_cm-1": 22, "symmetry": "E2", "area_percent_of_strongest": null, "kinetic_energy_and_motion": "O 93%"}, {"frequency_cm-1": 69, "symmetry": "E2", "area_percent_of_strongest": null, "kinetic_energy_and_motion": "W 88%"}, {"frequency_cm-1": 92, "symmetry": "E2", "area_percent_of_strongest": null, "kinetic_energy_and_motion": "W 87%"}, {"frequency_cm-1": 105, "symmetry": "A1", "area_percent_of_strongest": null, "kinetic_energy_and_motion": "W 97%"}, {"frequency_cm-1": 160, "symmetry": "E1", "area_percent_of_strongest": null, "kinetic_energy_and_motion": "W 68%, O 32%"}, {"frequency_cm-1": 187, "symmetry": "E2", "area_percent_of_strongest": null, "kinetic_energy_and_motion": "W 60%, O 40%"}, {"frequency_cm-1": 212, "symmetry": "E1", "area_percent_of_strongest": null, "kinetic_energy_and_motion": "W 75%, O 25%"}, {"frequency_cm-1": 236, "symmetry": "E1", "area_percent_of_strongest": null, "kinetic_energy_and_motion": "O 92%"}, {"frequency_cm-1": 265, "symmetry": "E2", "area_percent_of_strongest": null, "kinetic_energy_and_motion": "O 94%"}, {"frequency_cm-1": 290, "symmetry": "A1", "area_percent_of_strongest": null, "kinetic_energy_and_motion": "O 84%, W 16%"}, {"frequency_cm-1": 294, "symmetry": "E1", "area_percent_of_strongest": null, "kinetic_energy_and_motion": "O 100%"}, {"frequency_cm-1": 303, "symmetry": "E2", "area_percent_of_strongest": null, "kinetic_energy_and_motion": "O 88%"}, {"frequency_cm-1": 316, "symmetry": "E1", "area_percent_of_strongest": null, "kinetic_energy_and_motion": "O 92%"}, {"frequency_cm-1": 326, "symmetry": "A1", "area_percent_of_strongest": null, "kinetic_energy_and_motion": "O 97%"}, {"frequency_cm-1": 329, "symmetry": "E1", "area_percent_of_strongest": null, "kinetic_energy_and_motion": "O 94%"}, {"frequency_cm-1": 333, "symmetry": "E2", "area_percent_of_strongest": null, "kinetic_energy_and_motion": "O 98%"}, {"frequency_cm-1": 352, "symmetry": "E1", "area_percent_of_strongest": null, "kinetic_energy_and_motion": "O 88%"}, {"frequency_cm-1": 409, "symmetry": "E2", "area_percent_of_strongest": null, "kinetic_energy_and_motion": "O 72%, W 28%"}, {"frequency_cm-1": 415, "symmetry": "E1", "area_percent_of_strongest": null, "kinetic_energy_and_motion": "O 71%, W 29%"}, {"frequency_cm-1": 442, "symmetry": "E2", "area_percent_of_strongest": null, "kinetic_energy_and_motion": "O 99%"}, {"frequency_cm-1": 458, "symmetry": "A1", "area_percent_of_strongest": null, "kinetic_energy_and_motion": "O 100%"}, {"frequency_cm-1": 633, "symmetry": "E2", "area_percent_of_strongest": null, "kinetic_energy_and_motion": "O 97%; stretches W–O"}, {"frequency_cm-1": 657, "symmetry": "E1", "area_percent_of_strongest": null, "kinetic_energy_and_motion": "O 97%; stretches W–O"}, {"frequency_cm-1": 672, "symmetry": "A1", "area_percent_of_strongest": null, "kinetic_energy_and_motion": "O 97%; stretches W–O"}, {"frequency_cm-1": 729, "symmetry": "E2", "area_percent_of_strongest": null, "kinetic_energy_and_motion": "O 97%; stretches W–O"}, {"frequency_cm-1": 766, "symmetry": "A1", "area_percent_of_strongest": null, "kinetic_energy_and_motion": "O 98%; stretches W–O"}, {"frequency_cm-1": 810, "symmetry": "E1", "area_percent_of_strongest": null, "kinetic_energy_and_motion": "O 91%; stretches W–O"}, {"frequency_cm-1": 1004, "symmetry": "E2", "area_percent_of_strongest": null, "kinetic_energy_and_motion": "O 99%; stretches W–O"}, {"frequency_cm-1": 1055, "symmetry": "E1", "area_percent_of_strongest": null, "kinetic_energy_and_motion": "O 99%; stretches W–O"}], "optical_modes_by_where_symmetry_allows_them": {"Raman": "12E2", "Raman and infrared": "6A1 + 11E1", "neither Raman nor infrared": "5A2 + 5B1 + 7B2"}, "mean_electronic_permittivity": 4.74}, "measured": ["Measured on WO3 (P21/c): electronic permittivity 5 (300 K)."], "ground_state": {"method": "r²SCAN", "program": "dft", "energy_above_hull_meV_per_atom": 11, "magnetic_order": "none"}, "notes_on_the_results": {"notes": ["Its lines under 50 cm⁻¹ aren't counted among the strongest, in the shares or in the efficiencies. They lie close to the laser's own line, and their areas go nearly as the inverse square of an unsure frequency. As calculated, and in percent of the strongest line above 50 cm⁻¹, the area is under 1 at 22 cm⁻¹.", "By the unsettled areas, the line of largest area above 50 cm⁻¹, at 766 cm⁻¹ and of symmetry A1, has an efficiency of 2041 × 10⁻⁹ per cm and steradian, and 21% of the area of all the transverse lines above 50 cm⁻¹. Together, they have 9566 × 10⁻⁹ per cm and steradian.", "The line at 105 cm⁻¹ is 95% as strong as the strongest, so a small error could make them change places.", "No strongest line or area counts as a value, since the structure is unstable as calculated.", "In the vibration at 766 cm⁻¹, with the largest move of an atom taken as 0.1 Å, the first-order changes of length include −0.10 to +0.11 Å for W–O (1.78 to 2.08 Å long, and changing most at 2.08).", "For the three strongest lines above 50 cm⁻¹ by the unsettled areas, the sites with at least 15% of the kinetic energy are: O1 (60%) and O2 (38%) in the A1 line at 766 cm⁻¹; W (97%) in the A1 line at 105 cm⁻¹; O2 (89%) in the E2 line at 633 cm⁻¹. An element's sites are numbered in the structure's order.", "With a least direct gap of only 2.41 eV in r²SCAN, the Raman strengths are rough, and in our test a gap of 1.2 eV gave ZnO the wrong strongest line. They grow fast as a gap narrows, so any error in the gap shows in them, and a laser of 2.33 eV that is near the real gap, or above it, gives other strengths, by resonance.", "An imaginary frequency means that in r²SCAN the crystal would distort along that vibration. Moving the atoms along the vibration at 35i cm⁻¹ would lower the space group to P6_3.", "An imaginary mode, A2 at 35i cm⁻¹, isn't Raman-active, and so isn't among the lines.", "Its harmonic spectrum, by frozen waves, has a mode of 35i cm⁻¹ at Γ, so the crystal may distort at 0 K, and all of this is for the undistorted structure.", "The remaining notes are on the crystal's structure and ground state.", "The crystal lies 11 meV per atom above another structure of this formula, a measured one (COD 2106293) in space group P-1."]}, "run_times": {"this_property": ["r²SCAN DFPT Γ-point phonons, permittivity and Born charges with their ground state (24 atoms, 4×4×4 k-mesh, further k-points of its own for the field's response): 1.7 min on 16 vCPUs (AMD EPYC).", "r²SCAN DFPT Raman tensors and χ⁽²⁾ with their ground state (24 atoms, 3×3×3 k-mesh, 4×4×4 k-mesh for the density and further k-points of its own for the field's response): 5.6 min on 16 vCPUs (Intel Xeon).", "Together these used 1.9 vCPU-hours."]}}